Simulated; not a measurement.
{"formula": "Ba2HfVO6", "space_group": "I4/mmm", "property": "refractive index and optical absorption", "method": {"name": "r²SCAN+U by independent particles, moved to HSE06's gap, without excitons, local fields, phonons or spin–orbit coupling", "program": "dft", "known_error": "We have no test on magnets, and in our tests on 54 other crystals with direct gaps over 1.2 eV, it missed the refractive index measured below the gap by 3% on average."}, "notes": ["HSE06 can hold up moments and open a false gap in a compound that is really a metal, as many with one d electron or a mixed valence are.", "The onsets share the error of HSE06's gap. In our tests on seven magnetic oxides of Ti or V, HSE06's gap was 0.9 to 2.2 eV wider than the measured one.", "The remaining notes are on the crystal's structure and ground state.", "r²SCAN+U can choose the wrong magnetic order, or give one to a crystal that really has none.", "A U can give moments to a compound with one d electron that really has none, as it does the metal SrVO₃, and VO₂, whose ions really pair."], "caution": "Some of these results are doubtful; see the notes after them.", "structure": {"cell": {"a": 5.791, "c": 7.991}, "sites": [["Ba", "4d", 0, 0.5, 0.25], ["Hf", "2a", 0, 0, 0], ["V", "2b", 0, 0, 0.5], ["O", "4e", 0, 0, 0.2649], ["O", "8h", 0.2538, 0.2538, 0]], "relaxed_in": "r²SCAN+U (U = 1 eV on V)", "starting_structure": "a calculated one from the Alexandria database"}, "values": {"refractive_index_at_long_wavelengths": 2.16, "electronic_permittivity": 4.65, "refractive_index_at_589_nm": 2.22, "refractive_index_at_589_nm_by_polarisation": {"across c": 2.18, "along c": 2.3}, "birefringence_at_long_wavelengths": 0.095, "birefringence_at_589_nm": 0.117, "abbe_number": null, "onset_of_direct_absorption_at_1_per_μm_eV": 3.68, "onset_above_band_gap_eV": 1.37, "onset_of_direct_absorption_at_10_per_μm_eV": 4.25, "direct_absorption_at_589_nm_per_μm": 0, "efficiency_of_an_ideal_solar_cell_0.5_μm_thick_by_direct_absorption_percent": 1.4}, "ground_state": {"method": "r²SCAN+U", "program": "dft", "energy_above_hull_meV_per_atom": 45, "magnetic_order": "antiferromagnetic"}, "notes_on_the_results": {"notes": ["Every transition is moved up by 1.48 eV, which makes the least direct gap 2.30 eV, as in HSE06. That is also its band gap.", "The transition across r²SCAN+U's least direct gap is forbidden or nearly so: its Kane energy 2|p|²/m is under 0.01 eV. The first transition at that point whose mean Kane energy is 1 eV or more lies 2.33 eV higher.", "Direct absorption that is under 1 per μm, but can still matter in a thick piece, begins at the least direct gap of 2.30 eV.", "Some polarisation reaches 1 per μm at 3.60 eV, and at 3.89 eV all of them do, a spread of 0.29 eV. By axis, it is first reached at 3.78 eV across c and 3.60 eV along c.", "Up to 9 eV, the mean ε₂, smoothed by 0.1 eV, has peaks of 4.1 at 4.9 eV, 2.7 at 5.7 eV and 6.4 at 8.5 eV.", "The mean index rises by 0.0546 from 656 to 486 nm, for an Abbe number of 22.4, which doesn't count, since the crystal absorbs at or near those wavelengths.", "Sunlight (AM1.5G) offers 8.9 mA/cm² above the band gap of 2.30 eV, of which a film 500 nm thick on a mirror, with no reflection at its front, absorbs 0.8. With only the radiative loss of a perfect absorber with that gap, a film's efficiency would be 1.4%. That is as uncertain as the absorption near the edge.", "The shift exceeds the gap that it corrects, so the strength of the absorption near the edge is uncertain. Where that absorption is strong, the index is uncertain too, even at long wavelengths. In a magnet one shift for all transitions is crude, and those within an ion's own shell, which colour many such crystals, are missing.", "The order of its spins splits polarisations that the given structure makes alike, so the spread of the onsets is unsure, and the birefringence may owe something to that order.", "The remaining notes are on the crystal's structure and ground state.", "The lowest calculated mixture of competing phases rests on the fitted energy of V, with which that metal's compounds are usually off by 0.1 eV for each of its atoms, and seldom by over 0.3. Alloys and other metal-rich compounds of V are left out in r²SCAN+U, and one of them might lower the mixture."]}, "run_times": {"this_property": ["HSE06 single point with band energies (20 atoms, 32 k-points, bands at 1 k-point, spin-polarised): 33 s on 16 vCPUs (AMD EPYC).", "r²SCAN+U single point with independent-particle optics (20 atoms, 192 k-points, 96-point k-mesh for the optics, 194 bands, k·p interpolation between the k-points, spin-polarised): 91 s on 16 vCPUs (AMD EPYC).", "r²SCAN+U single point with independent-particle optics (20 atoms, 192 k-points, 1 k-point for the optics, 66 empty bands, spin-polarised): 54 s on 16 vCPUs (AMD EPYC).", "Together these used 47 vCPU-minutes."]}}